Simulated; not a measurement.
{"formula": "Zn2P3Cl", "space_group": "C2/c", "property": "refractive index and optical absorption", "method": {"name": "r²SCAN by independent particles, moved to HSE06's gap, without excitons, local fields, phonons or spin–orbit coupling", "program": "dft", "known_error": "In our tests on 54 crystals with direct gaps over 1.2 eV, it missed the refractive index measured below the gap by 3% on average, while Abbe numbers were about a quarter too high, and absorption near the edge was often only half the measured."}, "notes": ["The onsets share the error of HSE06's gap. In our tests on 150 semiconductors to which it gave 1 to 4 eV, HSE06 missed the measured gap by 0.3 eV on average, and was up to about 1 eV too narrow in ionic ones.", "Coordinates of k are in the reciprocal axes of the conventional cell.", "The remaining notes are on the crystal's structure and ground state.", "The gap in r²SCAN is typically 20 to 30% too narrow, by our tests."], "values": {"refractive_index_at_long_wavelengths": 2.74, "electronic_permittivity": 7.49, "refractive_index_at_589_nm": 2.96, "refractive_index_at_589_nm_by_polarisation": {"at 11° from a": 2.86, "along b": 2.9, "at 21° from c": 3.11}, "birefringence_at_long_wavelengths": 0.166, "birefringence_at_589_nm": 0.248, "abbe_number": null, "onset_of_direct_absorption_at_1_per_μm_eV": 3.0, "onset_above_band_gap_eV": 0.55, "onset_of_direct_absorption_at_10_per_μm_eV": 3.45, "direct_absorption_at_589_nm_per_μm": 0, "efficiency_of_an_ideal_solar_cell_0.5_μm_thick_by_direct_absorption_percent": 4.4}, "structure": {"cell": {"a": 7.458, "b": 8.679, "c": 7.268, "beta": 99.66}, "sites": [["Zn", "8f", 0.2352, 0.1457, 0.273], ["P", "4e", 0, 0.787, 0.25], ["P", "8f", 0.126, 0.0464, 0.9636], ["Cl", "4e", 0, 0.3424, 0.25]], "relaxed_in": "r²SCAN", "starting_structure": "a calculated one from the Alexandria database"}, "ground_state": {"method": "r²SCAN", "program": "dft", "energy_above_hull_meV_per_atom": 44, "magnetic_order": "none"}, "notes_on_the_results": {"notes": ["Every transition is moved up by 0.50 eV, which makes the least direct gap 2.73 eV, as in HSE06. The band gap in HSE06 is 2.45 eV, and without phonons nothing is absorbed between the two.", "The transition across r²SCAN's least direct gap, at the zone-boundary point k = (0, 1, 0), is weak: its Kane energy 2|p|²/m is 0.16 eV, as a mean over polarisations. The first transition at that point whose mean Kane energy is 1 eV or more lies 1.20 eV higher.", "Some polarisation reaches 1 per μm at 2.92 eV, and at 3.14 eV all of them do, a spread of 0.22 eV. The first polarisation lies nearly perpendicular to the bc plane and the last at 39° from c, 55° apart.", "Up to 10 eV, the mean ε₂, smoothed by 0.1 eV, has peaks of 12 at 4.6 eV and 12 at 6.2 eV.", "The mean index rises by 0.1999 from 656 to 486 nm, for an Abbe number of 9.8, which doesn't count, since the crystal absorbs at or near those wavelengths.", "Sunlight (AM1.5G) offers 6.9 mA/cm² above the band gap of 2.45 eV, of which a film 500 nm thick on a mirror, with no reflection at its front, absorbs 2.3 by direct transitions. With only the radiative loss of a perfect absorber with that gap, a film's efficiency would be 4.4%."]}, "run_times": {"this_property": ["HSE06 single point with band energies (12 atoms, 45 k-points, bands at 6 k-points): 13 s on 16 vCPUs (AMD EPYC).", "r²SCAN single point with independent-particle optics (12 atoms, 75 k-points, 92 bands, k·p interpolation between the k-points): 36 s on 4 vCPUs (Intel Xeon).", "r²SCAN single point with independent-particle optics (12 atoms, 75 k-points, 1 k-point for the optics, 20 empty bands): 14 s on 4 vCPUs (Intel Xeon).", "Together these used 6.8 vCPU-minutes."]}}